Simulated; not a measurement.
{"step": "RuH(PF3)3* → RuH(PF3)2* + PF3*", "face": "Ru(0001)", "about": "Part of a network of reactions for the thermal atomic layer deposition of Ru on itself. The slab was cut from the crystal at rev-vdW-DF2's lattice (a = 2.711, c = 4.276 Å), and is 6.4 Å thick, with its lowest 50% of atoms held. In rev-vdW-DF2's tests of this slab with Cl, CO and an adatom, a finer k-mesh than the energies' moved an energy of adsorption by up to 0.01 eV (0.5%), a wider cell (where the site was the same) by 0.01 eV (0.6%), and more held layers by 0.07 eV (3.3%), where the percentages are of those energies' mean size.", "method": "Plane-wave PAW DFT in our DFT code. rev-vdW-DF2 made the structures and vibrations, from starts that learned potentials proposed, and r²SCAN+rVV10, optB88-vdW and RPBE are single points on those structures. optB88-vdW is close kin to rev-vdW-DF2, so their agreement shows little, and RPBE has no dispersion, so it binds large fragments too weakly. A star marks what is adsorbed. Each fragment is alone in its cell on a clean face, where a film that grows is crowded and rough. Energies are electronic, with no zero-point energy unless they say so. The slab is Ru100, with its lowest 50 atoms held, in a cell of 1.59 nm² by 25 Å, with a dipole correction. Its k-mesh is 2×2 shifted for structures and 3×3 shifted for energies, which are extrapolated from a Gaussian smearing of 0.2 eV. Each energy had a search for lower electronic states. rev-vdW-DF2's also tested for a magnet, and the other methods have spin only where it found one. Wavenumbers are with the slab held still, so by the reduced mass the stretch of a bond to one of its atoms is too low, by up to about half where that atom is much the lighter. Reactants and products are each at their lowest found, and apart, from runs that aren't among those timed here. Atoms count as bonded within 1.22 times the sum of their covalent radii plus 0.1 Å, and hollows of different stacking aren't told apart.", "search": "The learned potential PET-MAD began 18 scans and 40 guesses with the bonds half made, and refined the lowest, which it also tried at 24 other places. Another learned potential climbed from 32 copies of the lowest tops. DFT tried 2 of the lowest paths, and a lower one may exist. Moves between sites and conformers are taken to be faster than the step. One calculator jumped between all these structures, which is the likely cause of any warning on its trajectory's energy.", "known_errors": ["Against 15 barriers of small molecules on Ru, Rh, Ir and NiAl, derived from measurements (three are those of functionals that match molecular beams, one of them RPBE), the mean absolute error was 0.41 eV (46% of the mean size) in rev-vdW-DF2, 0.50 (55%) in r²SCAN+rVV10, 0.35 (39%) in optB88-vdW and 0.16 (18%) in RPBE. On average rev-vdW-DF2 put the 7 from the gas 0.56 eV (77%) too low, the 5 splittings on the surface 0.29 eV (31%) too low and the 3 recombinations 0.28 eV (22%) too high. In rev-vdW-DF2, 29 differences between them of over 0.2 eV (0.87 on average) were 58% off, and 86% had the right sign. So rev-vdW-DF2 missed our pass mark (0.2 eV and 25%, with differences under 50% off and 85% right in sign). RPBE met it. Trends between faces are barely tested. No measured case had a halogen, a precursor or a large ligand, or was on Mo or a silicide.", "In all 26 whole reactions that were checked against tabulated enthalpies (of metal halides, carbonyls and RuO₄), all four methods put the way from the gaseous precursor to the film too far uphill, by a mean 1.6 to 1.9 eV a molecule (47% to 57% of the mean size). Their spread doesn't show this error, and how it's shared among the steps is unknown.", "A random 162 steps were searched again on PET-MAD alone, about three times as hard and from another seed. In rev-vdW-DF2 its top was over 0.1 eV lower (about 14% of a typical barrier) in 24, and that much higher in 11. Only 10 of the lower ones were converged saddles that lead to the products, and those were at most 0.5 eV lower.", "As a test of the program alone, VASP made r²SCAN+rVV10 single points on the same structures for 1099 steps of smaller fragments without spin. Its barriers differed from our DFT code's by a mean 0.004 eV (0.6% of their mean size), and by at most 0.03."], "outcome": "The top is a saddle that was converged on DFT's forces, with a negative curvature along its mode. DFT relaxations from its two sides gave the structures before and after it. Those could stop at 0.05 eV/Å, so either may be a shelf and no true minimum.", "reaction_energy_eV": {"r²SCAN+rVV10": -0.31, "optB88-vdW": -0.19, "RPBE": -0.04, "signs": "agree"}, "in_rev-vdW-DF2": {"apart": {"RuH(PF3)3*": "Ru to 3 Ru; H to 2 Ru", "RuH(PF3)2*": "Ru to 3 Ru; P to 1 Ru; H to 2 Ru", "PF3*": "P to 1 Ru"}, "along_the_path": {"before": {"eV_against_the_top_on_the_structures_mesh": -0.27, "parting_Ru1–P11_Å": 2.92, "bonded": "Ru to 3 Ru; P to 1 Ru; H to 1 Ru"}, "top": {"eV_against_the_top_on_the_structures_mesh": 0.0, "parting_Ru1–P11_Å": 3.27, "bonded": "Ru to 3 Ru; P to 2 Ru; H to 1 Ru"}, "after": {"eV_against_the_top_on_the_structures_mesh": -0.45, "parting_Ru1–P11_Å": 4.49, "bonded": "Ru to 3 Ru; P to 1 Ru; H to 1 Ru"}}, "at_the_top": {"bonds_to_the_slab_Å": {"Ru1–Ru(s)": [2.5, 2.73, 2.86], "P11–Ru(s)": [2.37, 2.43], "H14–Ru(s)": [1.76]}, "own_bonds_Å": {"Ru1–P3": 2.19, "F2–P3": 1.58, "P3–F4": 1.61, "P3–F5": 1.58, "Ru1–P7": 2.18, "F6–P7": 1.58, "P7–F8": 1.58, "P7–F9": 1.58, "F10–P11": 1.6, "P11–F12": 1.65, "P11–F13": 1.62, "Ru1–H14": 1.81}, "bader_charge_e": -0.47, "bader_charges_e": {"Ru1": 0.16, "F2": -0.78, "P3": 2.32, "F4": -0.81, "F5": -0.8, "F6": -0.8, "P7": 2.37, "F8": -0.79, "F9": -0.81, "F10": -0.8, "P11": 2.06, "F12": -0.79, "F13": -0.79}, "work_function_eV": {"clean": 5.29, "with_it": 5.58}, "d_band_centre_of_the_bonded_atoms_when_clean_eV": -1.46, "largest_move_of_a_slab_atom_Å": 0.11, "wavenumbers_cm-1": "35i 27 32 39 40 42 53 65 66 82 92 116 129 171 182 188 196 210 231 268 290 306 340 346 352 364 375 474 485 497 502 616 692 725 746 794 807 812 828 842 1149 1396", "structure_Å": "Ru1 0.00 0.00 2.17; F2 0.03 -2.08 4.65; P3 -0.41 -1.92 3.14; F4 0.25 -3.30 2.63; F5 -1.88 -2.47 3.30; F6 -2.92 0.40 3.59; P7 -1.45 0.97 3.48; F8 -1.15 1.07 5.03; F9 -1.83 2.49 3.25; F10 2.86 -2.14 2.89; P11 3.16 -0.80 2.06; F12 2.37 0.22 3.09; F13 4.53 -0.50 2.88; H14 0.48 1.70 1.74; Ru(s) -0.96 -0.83 0.01; Ru(s) 1.82 -0.81 0.11; Ru(s) 0.45 1.59 -0.01; Ru(s) 4.52 -0.82 0.05"}}, "notes": ["Whatever has over nine atoms other than H is in a wider cell than the rest. Each energy is taken against its own cell's clean slab."], "doubts": ["Some of these results are doubtful; see the notes after them."], "notes_on_the_results": {"doubts": ["RuH(PF3)2* has a ligand that touches its Ru only by another atom than the usual P, which is 3.49 Å away.", "RuH(PF3)2* is 0.12 eV higher in rev-vdW-DF2 in the lowest pose found with no bond past the usual limit."]}, "run_times": ["a search for a fragment's poses with the learned potential PET-MAD (114 atoms): 2,082 s on 16 vCPUs (AMD EPYC).", "a search for a step's saddles with the learned potential PET-MAD (114 atoms): 2,235 s on 16 vCPUs (AMD EPYC).", "rev-vdW-DF2 search for a saddle and its ends in our DFT code, with the learned potential PET-MAD choosing the steps, 2 runs (114 atoms): 724 to 2,343 s each on 16 vCPUs (AMD EPYC).", "rev-vdW-DF2 relaxation of a slab in our DFT code (100 atoms): 82 s on 16 vCPUs (AMD EPYC).", "rev-vdW-DF2 single point on a slab in our DFT code, with a search for lower electronic states, 3 runs (100 to 114 atoms): 47 to 1,802 s each on 16 vCPUs (AMD EPYC).", "r²SCAN+rVV10 single point on a slab in our DFT code, with a search for lower electronic states, 2 runs (100 to 114 atoms): 266 to 786 s each on 16 vCPUs (AMD EPYC).", "optB88-vdW single point on a slab in our DFT code, with a search for lower electronic states, 2 runs (100 to 114 atoms): 78 to 206 s each on 16 vCPUs (AMD EPYC).", "RPBE single point on a slab in our DFT code, with a search for lower electronic states, 2 runs (100 to 114 atoms): 54 to 95 s each on 16 vCPUs (AMD EPYC).", "searches for saddles and their ends with a learned potential, and not DFT (114 atoms): 21 s on one shared H100.", "rev-vdW-DF2 force constants of an adsorbate by finite differences in our DFT code, 3 runs (114 atoms): 1,391 to 1,580 s each on 16 vCPUs (AMD EPYC)."]}